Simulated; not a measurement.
{"formula": "NiPdCu2", "space_group": "P4/mmm", "property": "orbital make-up of the electronic states", "method": {"name": "r²SCAN, with Löwdin's projections of the states", "program": "our DFT code", "known_error": "In our tests on 61 crystals, our DFT code and VASP agreed within 0.05 eV on a centre and 1 point on a share nine times in ten, but another choice of orbitals often changes a share by 10 to 60% of itself, and typically moves a centre by 0.1 eV, or by 0.3 for an early metal's d and 0.7 for a metal's p."}, "notes": ["Our DFT code projects the states on free atoms' orbitals, made orthogonal by Löwdin's method, and our own script averages over energy, so counts and shares are approximate.", "A shell's centre is the mean energy of the middle 80% of its filled states, over all its element's atoms, and its marks are the means around their 10% and 90% points. Its count includes its share of the bonds, so a formally empty shell has one too.", "Energies are from the Fermi level, and states are counted down to −12 eV. A shell may have gaps between its marks, so its centre is a mean and needn't be a level. Weight in a distant band can pull a mark far out, and the centre too.", "Densities of states are of both spins, and are converged to about 5%, except beside narrow peaks and in dips. Those at the Fermi level are averaged over about 0.1 eV, so beside a steep edge they take in its tail.", "The rest of the states lies in shells that aren't named, such as most elements' outer s, or in no orbital, as between the atoms. Most metals' empty p shells aren't projected on, so their neighbours' counts and shares take in part of that weight.", "The remaining notes are on the crystal's structure and ground state.", "r²SCAN can give a metal moments that are too large, or that the real one lacks, and can choose the wrong order."], "caution": "The crystal's structure or ground state is in some doubt; see the notes after the results.", "structure": {"cell": {"a": 3.646, "c": 3.668}, "sites": [["Ni", "1a", 0, 0, 0], ["Pd", "1c", 0.5, 0.5, 0], ["Cu", "2e", 0, 0.5, 0.5]], "relaxed_in": "r²SCAN", "starting_structure": "a calculated one from the Alexandria database"}, "values": {"filled_shells": {"Ni 3d": {"electrons_per_atom": 8.9, "centre_eV": -1.53, "lower_mark_eV": -3.7, "upper_mark_eV": -0.4}, "Pd 4d": {"electrons_per_atom": 9.5, "centre_eV": -3.23, "lower_mark_eV": -5.1, "upper_mark_eV": -1.0}, "Cu 3d": {"electrons_per_atom": 9.8, "centre_eV": -2.67, "lower_mark_eV": -4.3, "upper_mark_eV": -1.2}}, "states_at_the_fermi_level_per_eV_per_atom": 0.63, "mean_states_per_eV_per_atom_in_ranges_from_the_fermi_level": {"−1.5 to 0 eV": 1.73, "−0.3 to 0 eV": 0.8, "0 to 0.3 eV": 0.59, "0 to 1.5 eV": 0.36}, "shares_at_the_fermi_level_percent": {"Ni 3d": 45, "Cu 3d": 18, "Pd 4d": 11, "the rest": 26}, "states_at_the_fermi_level_per_eV_per_atom_of_its_element": {"Ni 3d": 1.13, "Pd 4d": 0.27, "Cu 3d": 0.23}}, "ground_state": {"method": "r²SCAN", "program": "our DFT code", "energy_above_hull_meV_per_atom": 88, "magnetic_order": "antiferromagnetic"}, "notes_on_the_results": {"notes": ["Within 1.5 eV of the Fermi level the density of states, per eV and atom and averaged over about 0.1 eV, is highest (2.50) at −1.15 eV. Within 1.5 eV of the Fermi level it is lowest (0.19) at +1.10 eV.", "The remaining notes are on the crystal's structure and ground state.", "In its magnetic order, a distortion strains the crystal by up to 0.3%, which is averaged out in the structure that is given."]}, "run_times": {"this_property": ["Our DFT code, r²SCAN single point with density of states (8 atoms, 500 k-points, 2,916-point k-mesh for the density of states, spin-polarised): 60 s on 16 vCPUs (Intel Xeon)."]}}